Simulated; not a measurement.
{"formula": "Zn2In2Sn", "space_group": "P4/mbm", "property": "optical response and colour of a metal", "method": {"name": "r²SCAN", "program": "dft", "known_error": "In our tests on 21 metals, its reflectance near 633 nm missed the measured one by 4 percentage points in the median, but by 19 to 28 in copper, TiN and AuAl₂, and in an earlier test by 38 in VN."}, "notes": ["The spectrum is that of independent particles, without local fields or spin–orbit coupling. The free electrons' damping isn't calculated, but taken as 0.1 eV. The transitions between bands are smeared by 0.1 eV, and their lifetimes, which would smooth peaks and dips, are left out.", "A reflectance is a flat surface's at normal incidence, and the colour is that of its mirror reflection in daylight. They and ε are means over polarisations. The film is free-standing and has that mean ε, and the sunlight is AM1.5G. The sphere is far smaller than the wavelength, and a value for a range is a mean over photon energy.", "The lowest plasmon is taken as the first energy at which ε₁ rises through zero with an ε₂ under 2, or under 5 if that zero is sharp. The strongest peak of energy loss can lie far higher. Over 8 eV ε₁ often grazes zero, so the plasmon can be many eV wide, and another zero could have counted. Its energy hasn't been tested against measurement.", "The remaining notes are on the crystal's structure and ground state.", "r²SCAN puts grey tin, the reference for Sn, about 0.1 eV per atom too far below white tin, the metal (against the real difference in Mehl et al., arXiv:2010.07168). So a metal's formation energy can be about 0.1 eV too high for each Sn atom, as our fit to measured intermetallics also finds, with a wide scatter. That changes its energy above the hull only where elemental Sn is a competing phase."], "structure": {"cell": {"a": 7.274, "c": 4.176}, "sites": [["Zn", "4g", 0.1225, 0.6225, 0], ["In", "4h", 0.3235, 0.8235, 0.5], ["Sn", "2a", 0, 0, 0]], "relaxed_in": "r²SCAN", "starting_structure": "a calculated one from the Alexandria database"}, "values": {"unscreened_plasma_energy_of_free_electrons_eV": 8.35, "least_unscreened_plasma_energy_over_polarisations_eV": 7.93, "polarisation_of_plasmon_and_onset": "none, as they are those of the mean ε", "lowest_plasmon_eV": 11.83, "interband_onset_eV": null, "reflectance_percent": {"450 nm": 88, "550 nm": 88, "633 nm": 88, "650 nm": 88}, "permittivity_at_633_nm": {"ε1": -42, "ε2": 19}, "interband_ε2": {"0.5 eV": 193, "0.75 eV": 138, "1 eV": 76, "1.25 eV": 49, "1.5 eV": 32, "2 eV": 17, "3 eV": 5.8, "5 eV": 1.3}, "plasmonic_quality_−ε1/ε2_at_633_nm": 2.2, "colour_CIELAB": {"L*": 95, "a*": 0, "b*": 0, "C*": 0}, "sunlight_absorbed_by_an_opaque_piece_percent": 11, "daylight_through_a_10_nm_film_percent": 13, "width_of_hyperbolic_range_eV": 0.0, "absorption_of_a_small_sphere_in_water_um2_per_um3": {"400 to 700 nm": 4.1, "700 to 1350 nm": 1.0}, "mean_interband_ε2_from_800_to_2500_nm": 91}, "ground_state": {"method": "r²SCAN", "program": "dft", "energy_above_hull_meV_per_atom": 125, "magnetic_order": "none"}, "notes_on_the_results": {"notes": ["The free electrons' plasma energy is 8.35 eV (8.5 across c and 7.9 along c). With the transitions between bands, the lowest plasmon lies at 11.83 eV, where the mean ε₁ rises through zero and ε₂, with the free electrons' part, is 0.28.", "The mean ε₂ of the transitions between bands is already over 1 at 0.3 eV, the lowest energy that is looked at, so no onset is given. A clear window, in which it stays under 1 just above the plasmon, is looked for only where the plasmon lies under 5 eV.", "At 633 nm, depending on the polarisation, it reflects 91% across c and 82% along c, a contrast of 10 points by the unrounded values.", "The absorption of a small sphere of it in water has no strong, clear peak between 0.5 and 5 eV, but rises to 65 μm² per μm³ by 5 eV. The sphere's plasmon needs ε₁ near −3.5 and a small ε₂."]}, "run_times": {"this_property": ["r²SCAN single point with independent-particle optics (10 atoms, 252 k-points, 63-point k-mesh for the optics, 131 bands, k·p interpolation between the k-points): 79 s on 4 vCPUs (AMD EPYC)."]}}